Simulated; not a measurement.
{"material": "monolayer WSe₂ on Sc(10-10)", "family": "contacts to monolayer semiconductors", "design": {"channel": "WSe2", "contact": "Sc", "face": "(10-10)"}, "system": "monolayer WSe₂ on Sc(10-10)", "channel": "WSe₂", "contact": "Sc", "contact_structure": "hcp", "contact_face": "(10-10)", "method": "One unstrained sheet on a slab of the contact, relaxed in r²SCAN+rVV10 by our DFT code, with 0.1 eV of Gaussian smearing, from a structure that the learned potential PET-MAD had chosen and relaxed. The free sheet's HSE06 band edges, with spin–orbit shifts from r²SCAN in VASP, are placed by the electrostatic potential at the sheet's innermost atoms. The values are the cells' weighted mean.", "check_against_measurements": {"summary": "Against published spectra of 18 monolayers on clean conductors (such as those of Bruix et al.), hole barriers were 0.20 eV off (root mean square, and 0.64 at worst), and the change from one channel to another 0.13 eV off, while three monolayer transistors' electron barriers (Xing et al. and Liu et al.) were 0.16 to 0.63 eV under the calculated ones. The change from one contact to another is much less sure: in those spectra it was 0.23 eV off, no better than predicting no change (0.20), and in devices, mostly of thicker flakes that were calculated as one sheet, it was 0.34 eV off against 0.42, a gain that rests on one laboratory's series, with only 5 of 14 large calculated changes measured at half their size or more. One more measured contact gave no result, as its relaxation didn't settle. A later comparison, with one spectrum each of MoSSe, WSSe, PtTe₂, phosphorene, arsenene and PbI₂ (such as that of Sakano et al.), was worse: their hole barriers were 0.38 eV off (0.73 for phosphorene), and a change of channel 0.41 eV, against 0.73 for predicting none. Beyond those, only the dichalcogenides of Mo and W, PtSe₂, InSe and GaSe were compared. The other properties, the metallic compounds and most of the other contacts weren't.", "properties": {"electron barrier": {"bar": "missed, with an error of 0.23 eV in a change of contact in spectra, against 0.20 for predicting no change, though it met the bar in devices and, over all the spectra, for a change of channel", "least_change_taken_as_resolved": "0.45 eV"}, "hole barrier": {"bar": "missed, with an error of 0.23 eV in a change of contact in spectra, against 0.20 for predicting no change, though it met the bar in devices and, over all the spectra, for a change of channel", "least_change_taken_as_resolved": "0.45 eV"}}, "failed": {"a barrier's change between two contacts, against spectra": "an error in a change of 0.23 eV, against a bar of 0.40 and 0.20 for predicting no change, though it beat that against devices"}}, "limits": "This is an ideal, clean and static contact to an undoped sheet, unlike a metal that is evaporated straight onto one. The free sheet's edges are moved rigidly, which leaves out the contact's screening of the gap and the mixing of their states. Barriers read from transistors can be far lower. Only pure Fe, Co and Ni have spin, and no charge density wave is looked for, though a contact's free top layer can relax into one. The sheet can shift one thin slab's work function by up to about 0.3 eV.", "caution": "Some of these results are doubtful; see the notes after them.", "definitions": "The electron barrier is the sheet's conduction edge less the Fermi level, and the hole barrier the Fermi level less its valence edge. The spacing is between the two facing planes of atoms. The work of separation parts the two without letting either relax.", "free_sheet": {"structure": "2H", "lattice_A": [3.299, 3.299], "ionisation_energy_eV": 5.229, "electron_affinity_eV": 3.48}, "values": {"electron_barrier_eV": 0.83, "hole_barrier_eV": 0.919, "work_function_of_slab_underside_eV": 3.682, "vacuum_level_change_on_adding_sheet_eV": 0.624, "rigid_work_of_separation_J_per_m2": 2.347, "spacing_between_outer_planes_A": 2.009}, "cells": [{"contact_thickness": "6 planes", "contact_strains": [0.044, -0.0357], "area_A2": 103.66, "weight": 0.5, "values": {"electron_barrier_eV": 0.826, "hole_barrier_eV": 0.923, "work_function_of_slab_underside_eV": 3.676, "vacuum_level_change_on_adding_sheet_eV": 0.624, "rigid_work_of_separation_J_per_m2": 2.367, "spacing_between_outer_planes_A": 2.005}, "largest_force_eV_per_A": 0.019, "structure_from_learned_potential": {"cell_A": [[-1.649, 8.57, 0.0], [-11.546, -2.857, 0.0], [0.0, 0.0, 26.293]], "symbols": ["W", "Se", "Se", "W", "Se", "Se", "W", "Se", "Se", "W", "Se", "Se", "W", "Se", "Se", "W", "Se", "Se", "W", "Se", "Se", "W", "Se", "Se", "W", "Se", "Se", "W", "Se", "Se", "W", "Se", "Se", "Sc", "Sc", "Sc", "Sc", "Sc", "Sc", "Sc", "Sc", "Sc", "Sc", "Sc", "Sc", "Sc", "Sc", "Sc", "Sc", "Sc", "Sc", "Sc", "Sc", "Sc", "Sc", "Sc", "Sc", "Sc", "Sc", "Sc", "Sc", "Sc", "Sc", "Sc", "Sc", "Sc", "Sc", "Sc", "Sc"], "positions_A": [[-21.497, 1.5, 17.194], [-21.574, 3.315, 18.937], [-21.602, 3.375, 15.34], [-23.079, 4.425, 17.26], [-23.216, 6.222, 19.012], [-23.388, 6.241, 15.483], [-18.363, 1.376, 17.364], [-18.333, 3.338, 18.99], [-18.004, 3.326, 15.793], [-19.964, 4.15, 17.235], [-20.017, 6.168, 18.808], [-19.857, 6.21, 15.682], [-21.756, 7.221, 17.202], [-21.696, 9.026, 18.965], [-21.512, 9.106, 15.362], [-15.037, 1.55, 17.581], [-15.068, 3.395, 19.292], [-14.819, 3.65, 14.456], [-16.512, 4.461, 17.522], [-16.69, 6.282, 19.209], [-16.649, 6.197, 15.598], [-18.175, 7.187, 17.382], [-18.394, 9.05, 19.109], [-18.222, 9.127, 15.81], [-11.704, 1.397, 17.367], [-11.772, 3.464, 18.822], [-11.875, 3.412, 15.792], [-13.801, 4.248, 17.298], [-13.311, 6.223, 18.875], [-13.394, 6.333, 15.834], [-15.158, 7.225, 17.417], [-14.98, 9.102, 19.131], [-15.134, 9.235, 15.812], [-0.029, -0.17, 13.347], [-2.345, 2.172, 13.572], [-6.065, -1.5, 13.645], [-5.022, 4.812, 13.534], [-8.261, 1.13, 13.622], [-10.506, 3.648, 13.59], [-1.931, 5.293, 12.573], [-4.658, 7.857, 12.595], [-7.791, 4.034, 12.499], [-5.34, 1.66, 12.689], [-10.369, 6.518, 12.518], [-11.063, 0.25, 12.655], [-11.958, 4.523, 10.78], [-1.237, 1.19, 10.78], [-6.185, 5.952, 10.78], [-3.711, 3.571, 10.78], [-7.01, -0.238, 10.78], [-9.484, 2.143, 10.78], [-12.37, 1.428, 9.778], [-3.299, 6.666, 9.778], [-6.598, 2.857, 9.778], [-4.124, 0.476, 9.778], [-9.072, 5.238, 9.778], [-9.896, -0.952, 9.778], [-10.721, 3.333, 8.014], [-13.195, 5.714, 8.014], [-4.948, 4.761, 8.014], [-2.474, 2.381, 8.014], [-7.422, 7.142, 8.014], [-8.247, 0.952, 8.014], [-11.133, 0.238, 7.0], [-2.062, 5.476, 7.0], [-5.36, 1.666, 7.0], [-4.536, 7.856, 7.0], [-7.835, 4.047, 7.0], [-10.309, 6.428, 7.0]]}, "structure_after_dft": {"cell_A": [[-1.649, 8.57, 0.0], [-11.546, -2.857, 0.0], [0.0, 0.0, 26.293]], "symbols": ["W", "Se", "Se", "W", "Se", "Se", "W", "Se", "Se", "W", "Se", "Se", "W", "Se", "Se", "W", "Se", "Se", "W", "Se", "Se", "W", "Se", "Se", "W", "Se", "Se", "W", "Se", "Se", "W", "Se", "Se", "Sc", "Sc", "Sc", "Sc", "Sc", "Sc", "Sc", "Sc", "Sc", "Sc", "Sc", "Sc", "Sc", "Sc", "Sc", "Sc", "Sc", "Sc", "Sc", "Sc", "Sc", "Sc", "Sc", "Sc", "Sc", "Sc", "Sc", "Sc", "Sc", "Sc", "Sc", "Sc", "Sc", "Sc", "Sc", "Sc"], "positions_A": [[-21.421, 1.436, 17.231], [-21.36, 3.316, 18.902], [-21.506, 3.35, 15.404], [-23.002, 4.358, 17.33], [-22.999, 6.244, 18.985], [-23.25, 6.193, 15.521], [-18.142, 1.336, 17.354], [-18.118, 3.36, 18.923], [-17.822, 3.344, 15.803], [-19.789, 4.26, 17.208], [-19.834, 6.165, 18.848], [-19.608, 6.243, 15.505], [-21.475, 7.173, 17.182], [-21.488, 9.008, 18.921], [-21.362, 9.118, 15.406], [-14.889, 1.55, 17.638], [-14.846, 3.371, 19.352], [-14.796, 3.649, 14.256], [-16.19, 4.428, 17.511], [-16.543, 6.229, 19.186], [-16.396, 6.207, 15.712], [-18.062, 7.17, 17.381], [-18.212, 9.02, 19.12], [-18.001, 9.12, 15.789], [-11.535, 1.466, 17.439], [-11.521, 3.439, 19.01], [-11.813, 3.387, 15.833], [-13.432, 4.373, 17.534], [-13.103, 6.297, 19.101], [-13.262, 6.273, 15.853], [-14.894, 7.207, 17.531], [-14.812, 9.121, 19.184], [-14.948, 9.196, 15.904], [-0.051, -0.101, 13.302], [-2.409, 2.235, 13.514], [-6.025, -1.556, 13.7], [-4.992, 4.747, 13.476], [-8.207, 1.193, 13.644], [-10.465, 3.656, 13.6], [-1.854, 5.297, 12.488], [-4.688, 7.867, 12.509], [-7.771, 4.042, 12.448], [-5.377, 1.606, 12.636], [-10.366, 6.536, 12.532], [-11.008, 0.286, 12.682], [-11.958, 4.523, 10.745], [-1.237, 1.19, 10.745], [-6.185, 5.952, 10.745], [-3.711, 3.571, 10.745], [-7.01, -0.238, 10.745], [-9.484, 2.143, 10.745], [-12.37, 1.428, 9.735], [-3.299, 6.666, 9.735], [-6.598, 2.857, 9.735], [-4.124, 0.476, 9.735], [-9.072, 5.238, 9.735], [-9.896, -0.952, 9.735], [-10.721, 3.333, 7.987], [-13.195, 5.714, 7.987], [-4.948, 4.761, 7.987], [-2.474, 2.381, 7.987], [-7.422, 7.142, 7.987], [-8.247, 0.952, 7.987], [-11.133, 0.238, 6.999], [-2.062, 5.476, 6.999], [-5.36, 1.666, 6.999], [-4.536, 7.856, 6.999], [-7.835, 4.047, 6.999], [-10.309, 6.428, 6.999]]}}, {"contact_thickness": "8 planes", "contact_strains": [0.044, -0.0357], "area_A2": 103.66, "weight": 0.5, "values": {"electron_barrier_eV": 0.834, "hole_barrier_eV": 0.915, "work_function_of_slab_underside_eV": 3.688, "vacuum_level_change_on_adding_sheet_eV": 0.625, "rigid_work_of_separation_J_per_m2": 2.326, "spacing_between_outer_planes_A": 2.013}, "largest_force_eV_per_A": 0.021, "structure_from_learned_potential": {"cell_A": [[-1.649, 8.57, 0.0], [-11.546, -2.857, 0.0], [0.0, 0.0, 29.271]], "symbols": ["W", "Se", "Se", "W", "Se", "Se", "W", "Se", "Se", "W", "Se", "Se", "W", "Se", "Se", "W", "Se", "Se", "W", "Se", "Se", "W", "Se", "Se", "W", "Se", "Se", "W", "Se", "Se", "W", "Se", "Se", "Sc", "Sc", "Sc", "Sc", "Sc", "Sc", "Sc", "Sc", "Sc", "Sc", "Sc", "Sc", "Sc", "Sc", "Sc", "Sc", "Sc", "Sc", "Sc", "Sc", "Sc", "Sc", "Sc", "Sc", "Sc", "Sc", "Sc", "Sc", "Sc", "Sc", "Sc", "Sc", "Sc", "Sc", "Sc", "Sc", "Sc", "Sc", "Sc", "Sc", "Sc", "Sc", "Sc", "Sc", "Sc", "Sc", "Sc", "Sc"], "positions_A": [[-21.441, 1.48, 20.137], [-21.44, 3.319, 21.854], [-21.516, 3.363, 18.31], [-23.022, 4.364, 20.212], [-23.091, 6.218, 21.91], [-23.285, 6.214, 18.467], [-18.23, 1.363, 20.262], [-18.212, 3.339, 21.86], [-17.919, 3.337, 18.703], [-19.868, 4.226, 20.14], [-19.897, 6.168, 21.769], [-19.733, 6.227, 18.507], [-21.576, 7.174, 20.119], [-21.562, 9.012, 21.851], [-21.45, 9.094, 18.308], [-14.92, 1.577, 20.508], [-14.942, 3.372, 22.271], [-14.814, 3.647, 17.263], [-16.322, 4.382, 20.42], [-16.594, 6.238, 22.076], [-16.515, 6.193, 18.588], [-18.126, 7.18, 20.287], [-18.274, 9.046, 22.017], [-18.083, 9.134, 18.711], [-11.617, 1.435, 20.322], [-11.607, 3.436, 21.857], [-11.806, 3.395, 18.727], [-13.568, 4.254, 20.356], [-13.198, 6.242, 21.906], [-13.305, 6.257, 18.78], [-15.003, 7.205, 20.373], [-14.883, 9.097, 22.069], [-15.012, 9.207, 18.754], [-0.038, -0.152, 16.234], [-2.397, 2.221, 16.446], [-6.021, -1.512, 16.538], [-5.008, 4.79, 16.397], [-8.249, 1.13, 16.523], [-10.497, 3.616, 16.464], [-1.922, 5.308, 15.417], [-4.652, 7.866, 15.45], [-7.792, 4.036, 15.37], [-5.356, 1.646, 15.52], [-10.352, 6.51, 15.421], [-11.071, 0.249, 15.536], [-11.958, 4.523, 13.675], [-1.237, 1.19, 13.675], [-6.185, 5.952, 13.675], [-3.711, 3.571, 13.675], [-7.01, -0.238, 13.675], [-9.484, 2.143, 13.675], [-12.37, 1.428, 12.697], [-3.299, 6.666, 12.697], [-6.598, 2.857, 12.697], [-4.124, 0.476, 12.697], [-9.072, 5.238, 12.697], [-9.896, -0.952, 12.697], [-10.721, 3.333, 10.743], [-13.195, 5.714, 10.743], [-4.948, 4.761, 10.743], [-2.474, 2.381, 10.743], [-7.422, 7.142, 10.743], [-8.247, 0.952, 10.743], [-11.133, 0.238, 9.76], [-2.062, 5.476, 9.76], [-5.36, 1.666, 9.76], [-4.536, 7.856, 9.76], [-7.835, 4.047, 9.76], [-10.309, 6.428, 9.76], [-9.484, 2.143, 8.019], [-11.958, 4.523, 8.019], [-3.711, 3.571, 8.019], [-1.237, 1.19, 8.019], [-6.185, 5.952, 8.019], [-7.01, -0.238, 8.019], [-9.896, -0.952, 7.0], [-12.37, 1.428, 7.0], [-4.124, 0.476, 7.0], [-3.299, 6.666, 7.0], [-6.598, 2.857, 7.0], [-9.072, 5.238, 7.0]]}, "structure_after_dft": {"cell_A": [[-1.649, 8.57, 0.0], [-11.546, -2.857, 0.0], [0.0, 0.0, 29.271]], "symbols": ["W", "Se", "Se", "W", "Se", "Se", "W", "Se", "Se", "W", "Se", "Se", "W", "Se", "Se", "W", "Se", "Se", "W", "Se", "Se", "W", "Se", "Se", "W", "Se", "Se", "W", "Se", "Se", "W", "Se", "Se", "Sc", "Sc", "Sc", "Sc", "Sc", "Sc", "Sc", "Sc", "Sc", "Sc", "Sc", "Sc", "Sc", "Sc", "Sc", "Sc", "Sc", "Sc", "Sc", "Sc", "Sc", "Sc", "Sc", "Sc", "Sc", "Sc", "Sc", "Sc", "Sc", "Sc", "Sc", "Sc", "Sc", "Sc", "Sc", "Sc", "Sc", "Sc", "Sc", "Sc", "Sc", "Sc", "Sc", "Sc", "Sc", "Sc", "Sc", "Sc"], "positions_A": [[-21.451, 1.443, 20.122], [-21.404, 3.318, 21.8], [-21.538, 3.354, 18.292], [-23.028, 4.37, 20.22], [-23.043, 6.248, 21.881], [-23.278, 6.195, 18.408], [-18.18, 1.347, 20.253], [-18.161, 3.366, 21.829], [-17.864, 3.35, 18.703], [-19.829, 4.26, 20.108], [-19.873, 6.17, 21.743], [-19.647, 6.242, 18.406], [-21.516, 7.175, 20.078], [-21.527, 9.011, 21.817], [-21.392, 9.119, 18.299], [-14.906, 1.553, 20.53], [-14.892, 3.374, 22.242], [-14.822, 3.643, 17.216], [-16.245, 4.447, 20.414], [-16.583, 6.242, 22.09], [-16.445, 6.207, 18.59], [-18.095, 7.172, 20.275], [-18.245, 9.029, 22.01], [-18.039, 9.125, 18.69], [-11.568, 1.47, 20.323], [-11.569, 3.447, 21.886], [-11.833, 3.392, 18.712], [-13.493, 4.346, 20.396], [-13.147, 6.284, 21.964], [-13.294, 6.282, 18.745], [-14.948, 7.207, 20.412], [-14.842, 9.118, 22.071], [-14.978, 9.201, 18.784], [-0.063, -0.111, 16.206], [-2.423, 2.236, 16.4], [-6.035, -1.546, 16.585], [-4.995, 4.741, 16.366], [-8.223, 1.183, 16.526], [-10.478, 3.638, 16.482], [-1.906, 5.33, 15.393], [-4.679, 7.853, 15.426], [-7.784, 4.047, 15.368], [-5.386, 1.612, 15.523], [-10.367, 6.517, 15.432], [-11.033, 0.276, 15.552], [-11.958, 4.523, 13.658], [-1.237, 1.19, 13.658], [-6.185, 5.952, 13.658], [-3.711, 3.571, 13.658], [-7.01, -0.238, 13.658], [-9.484, 2.143, 13.658], [-12.37, 1.428, 12.714], [-3.299, 6.666, 12.714], [-6.598, 2.857, 12.714], [-4.124, 0.476, 12.714], [-9.072, 5.238, 12.714], [-9.896, -0.952, 12.714], [-10.721, 3.333, 10.749], [-13.195, 5.714, 10.749], [-4.948, 4.761, 10.749], [-2.474, 2.381, 10.749], [-7.422, 7.142, 10.749], [-8.247, 0.952, 10.749], [-11.133, 0.238, 9.782], [-2.062, 5.476, 9.782], [-5.36, 1.666, 9.782], [-4.536, 7.856, 9.782], [-7.835, 4.047, 9.782], [-10.309, 6.428, 9.782], [-9.484, 2.143, 8.033], [-11.958, 4.523, 8.033], [-3.711, 3.571, 8.033], [-1.237, 1.19, 8.033], [-6.185, 5.952, 8.033], [-7.01, -0.238, 8.033], [-9.896, -0.952, 7.047], [-12.37, 1.428, 7.047], [-4.124, 0.476, 7.047], [-3.299, 6.666, 7.047], [-6.598, 2.857, 7.047], [-9.072, 5.238, 7.047]]}}], "notes_on_the_results": {"notes": ["in the first cell, the atoms of the sheet's lowest plane lie from 0.72 to 2.36 Å over the contact's top plane, and the barriers are means over places that differ by up to 0.57 eV", "in the second cell, the atoms of the sheet's lowest plane lie from 0.79 to 2.36 Å over the contact's top plane, and the barriers are means over places that differ by up to 0.55 eV", "a bond in the sheet has changed by over 10%, so the barriers only say where the free sheet's edges would lie"]}, "run_times": ["starting structure from the learned potential PET-MAD, 2 runs (69 to 81 atoms): 66 to 67 s each on 16 vCPUs (Intel Xeon).", "r²SCAN+rVV10 relaxation in our DFT code, 2 runs (69 to 81 atoms): 819 to 1,122 s each on 16 vCPUs (AMD EPYC, Intel Xeon).", "r²SCAN+rVV10 single point in our DFT code, 2 runs (69 to 81 atoms): 122 to 134 s each on 60 vCPUs (AMD EPYC).", "r²SCAN+rVV10 single points on the whole and its two parts in our DFT code, 2 runs (69 to 81 atoms): 237 to 504 s each on 16 vCPUs (AMD EPYC, Intel Xeon)."]}